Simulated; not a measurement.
{"formula": "Rh3Se4", "space_group": "P-1", "property": "relaxed structure and formation energy", "method": {"name": "r²SCAN", "program": "dft", "known_error": "On compounds other than oxides and halides in our tests, it missed measured formation enthalpies by 0.06 eV per atom and volumes by 1.6% on average. Its competing phases and elements may have used any of our builds. Put on one zero, their energies agreed within 0.13 meV per atom in nine of ten, but about one magnetic run in fifty ended in another state."}, "notes": ["A learned potential took the relaxation's first steps, and DFT finished it. No distortion of lower symmetry was looked for, except any that an order of spins or orbitals brings, so the crystal may be unstable against one.", "The hull is built from a list of measured and predicted phases of these elements, in the same method. Most of those were relaxed by a learned potential and then loosely by DFT, which in a few left the potential's cell as it was.", "In our tests the cohesive energies of 22 transition metals missed by 0.4 eV per atom on average, and a compound carries its elements' errors in proportion.", "The states at the Fermi level are averaged over about 0.1 eV.", "A label such as Rh1 counts that element's sites, in the structure's order.", "The formation energy is relative to fcc Rh and trigonal Se."], "values": {"formation_energy_eV_per_atom": -0.448, "energy_above_hull_meV_per_atom": 47, "cohesive_energy_eV_per_atom": 4.22, "band_gap_eV": 0.0, "states_at_fermi_level_per_eV_per_atom": 0.45, "unenhanced_sommerfeld_coefficient_mJ_per_K2_per_mol_of_atoms": 1.06, "density_g_per_cm3": 8.0, "volume_Å3_per_atom": 18.51, "magnetic_order": "none", "dimensions_of_bonding": 3, "is_polar": false, "nearest_neighbours_Å": {"Rh–Se": 2.42}, "neighbours": {"Rh1": "6 Se (4 at 2.51 and 2 at 2.52 Å) [RhSe₆ octahedron, angles 81 to 99°]", "Rh2": "6 Se (5 at 2.42 to 2.50 and 1 at 3.35 Å) and 2 Rh at 2.86 and 3.20 Å", "Se1": "4 Rh at 2.42 to 2.51 Å", "Se2": "5 Rh (4 at 2.49 to 2.52 and 1 at 3.35 Å)"}, "lowest_mixture_of_other_formulas": [{"formula": "Rh2Se3", "space_group": "Pbcn", "share_of_atoms": 0.952, "formation_energy_eV_per_atom": -0.512, "structure_is_from": "the Materials Project"}, {"formula": "Rh", "share_of_atoms": 0.048}], "energy_above_that_mixture_meV_per_atom": 40}, "structure": {"cell": {"a": 3.807, "b": 6.212, "c": 6.164, "alpha": 66.26, "beta": 87.76, "gamma": 76.64}, "sites": [["Rh", "1a", 0, 0, 0], ["Rh", "2i", 0.3633, 0.4449, 0.32], ["Se", "2i", 0.0762, 0.7775, 0.4443], ["Se", "2i", 0.3987, 0.2584, 0.028]], "relaxed_in": "r²SCAN", "before_relaxation": {"source": "a calculated one from the Alexandria database", "space_group": "P-1", "cell": {"a": 3.871, "b": 6.19, "c": 6.216, "alpha": 66.03, "beta": 88.01, "gamma": 76.34}, "sites": [["Rh", "1a", 0, 0, 0], ["Rh", "2i", 0.3641, 0.4451, 0.32], ["Se", "2i", 0.0731, 0.7794, 0.4463], ["Se", "2i", 0.3984, 0.2586, 0.0278]]}}, "notes_on_the_results": {"notes": ["Through its 6 Se, Rh1 shares faces with 2 Rh, edges with 2 Rh, and corners with 12 Rh (Rh–Se–Rh 118 to 136°). Through its 6 Se, Rh2 shares a face with 1 Rh, edges with 6 Rh, and corners with 6 Rh (Rh–Se–Rh 118 to 136°).", "The crystal lies 47 meV per atom above another structure of this formula, one built by analogy with a form of Rh₃S₄, in space group C2/m. That structure has a formation energy of −0.495 eV per atom and 18.6 Å³ per atom, and is listed with 21 atoms in its primitive cell. On its own mesh of k-points, that structure's gap is zero in r²SCAN.", "No lower state came from starting with parallel or opposed spins."]}, "run_times": {"relaxation_and_ground_state": ["The learned potential PET-MAD, first guess at the structure, which DFT may not use (7 atoms): 12 s on 4 vCPUs (AMD EPYC).", "r²SCAN single point, 4 runs (7 atoms): from 13 s (72 k-points, spin-polarised) to 15 s (270 k-points, light settings) on 4 vCPUs (AMD EPYC), summing to 55 s.", "r²SCAN single point, 9 runs: from 11 s (7 atoms, 270 k-points, spin-polarised, light settings) to 27 s (14 atoms, 135 k-points, spin-polarised, light settings) on 16 vCPUs (AMD EPYC), summing to 2.6 min.", "r²SCAN relaxation (7 atoms, 300 k-points, 7 steps): 14 s on 16 vCPUs (AMD EPYC).", "r²SCAN single point with band energies (7 atoms, 360 k-points, bands at 905 k-points): 26 s on 16 vCPUs (AMD EPYC).", "Together these used 56 vCPU-minutes."]}}